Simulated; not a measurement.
{"formula": "Ag3AsS4", "space_group": "Pmn2_1", "property": "band gap under pressure", "method": {"name": "r²SCAN, from cells of slightly less and more volume with the shape and atoms relaxed, at 0 K", "program": "dft", "known_error": "In our tests of r²SCAN on nine mostly stiff crystals without moments, the gap's dE/d ln V was on average 1.0 eV from the measured one and its dE/dP 7 meV per GPa, though a soft crystal's error per GPa can be many times that."}, "notes": ["The remaining notes are on the crystal's structure and ground state.", "r²SCAN puts Cu's and Ag's filled d levels too high, so such a compound's gap is typically 0.6 to 1.1 eV too narrow, and can close."], "caution": "Some of these results are doubtful; see the notes after them.", "values": {"gap_slope_with_pressure_meV_per_GPa": null, "gap_slope_with_log_volume_eV": null, "least_direct_gap_slope_with_log_volume_eV": null, "hydrostatic_bulk_modulus_GPa": null}, "structure": {"cell": {"a": 7.818, "b": 6.987, "c": 6.613}, "sites": [["Ag", "2a", 0, 0.1499, 0], ["Ag", "4b", 0.2326, 0.3091, 0.4593], ["As", "2a", 0, 0.8141, 0.4786], ["S", "2a", 0, 0.1026, 0.6098], ["S", "2a", 0, 0.8133, 0.1478], ["S", "4b", 0.2293, 0.6589, 0.5833]], "relaxed_in": "r²SCAN", "starting_structure": "a measured one from the Crystallography Open Database"}, "ground_state": {"method": "r²SCAN", "program": "dft", "energy_above_hull_meV_per_atom": 0, "band_gap_eV": 0.85, "magnetic_order": "none"}, "notes_on_the_results": {"notes": ["Under pressure the structure rearranges, with atoms moving by up to 0.13 Å, so the numbers that follow may be far off, and don't count as results. With 2% less and more volume (steps of 0.02 in ln V), and the shape and atoms relaxed, the pressure changes by +0.75 and −0.98 GPa, which is a bulk modulus of 43.2 GPa. Each 1% of volume changes a by 0.51%, b by −0.02% and c by 0.51%. The r²SCAN gap changes by +84 meV when squeezed and by −53 meV when stretched. Those make no single slope. The squeezed side alone gives a dE/d ln V of −4.21 eV and the stretched side −2.63, and neither counts as a result. The least direct gap changes by +84 meV when squeezed and by −53 meV when stretched. Those make no single slope. The squeezed side alone gives a dE/d ln V of −4.21 eV and the stretched side −2.63, and neither counts as a result."]}, "run_times": {"this_property": ["r²SCAN relaxation in a fixed cell, 8 runs (16 atoms, 120 k-points): from 29 s (1 step) to 2.5 min (7 steps) on 16 vCPUs, summing to 12 min.", "r²SCAN single point with band energies, 3 runs (16 atoms, 72 k-points, bands at 46 k-points): 12 to 37 s each on 16 vCPUs (AMD EPYC), summing to 84 s.", "Together these used 3.6 vCPU-hours."]}}